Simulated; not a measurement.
{"formula": "CoNiAl2", "space_group": "P4/mmm", "property": "Bader charges", "method": {"name": "r²SCAN, with Bader's analysis of the density", "program": "our DFT code", "known_error": "In our tests on over 100 crystals, our DFT code's and VASP's mean charges of an element differed by 0.01 e in the median, and by about 0.3 e at most, in perchlorates, where our DFT code's match a calculation with all the electrons."}, "notes": ["A Bader charge is not an oxidation state: in a salt it's usually smaller, and in an alloy it also counts how the atoms share the space.", "Our own script averages the atoms' charges, and gives any maximum of the density on a bond between two like atoms of a non-metal or metalloid to those atoms.", "Electrons between the atoms, as in an electride, count as an atom's unless the density has a maximum there.", "The remaining notes are on the crystal's structure and ground state.", "r²SCAN can give a metal moments that are too large, or that the real one lacks, and can choose the wrong order."], "values": {"mean_charges_e": {"Co": -2.12, "Ni": -1.77, "Al": 1.95}, "mean_basin_volumes_Å3": {"Co": 18.2, "Ni": 17.4, "Al": 5.4}}, "structure": {"cell": {"a": 2.869, "c": 5.641}, "sites": [["Co", "1a", 0, 0, 0], ["Ni", "1b", 0, 0, 0.5], ["Al", "2h", 0.5, 0.5, 0.2446]], "relaxed_in": "r²SCAN", "starting_structure": "a calculated one from the Materials Project"}, "ground_state": {"method": "r²SCAN", "program": "our DFT code", "energy_above_hull_meV_per_atom": 0, "magnetic_order": "ferromagnetic"}, "run_times": {"this_property": ["Our DFT code, r²SCAN single point with Bader charges (4 atoms, 4,608 k-points, spin-polarised): 64 s on 4 vCPUs (AMD EPYC)."]}}